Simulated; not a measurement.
{"formula": "Y2TiSnO7", "space_group": "Imma", "property": "elastic stiffness", "method": {"name": "r²SCAN, from the stresses under strains of about 1% with the atoms relaxed, at 0 K", "program": "dft", "known_error": "In our tests of r²SCAN on semiconductors and insulators without moments, the bulk modulus was typically 6% from the measured one (167 crystals), and the shear modulus 4%, mostly too high (57)."}, "notes": ["The constants are the independent ones, in Voigt's notation, with x along a and y in the plane of a and b.", "The first three moduli are a polycrystal's, as Hill's means of Reuss's and Voigt's bounds, and they give the sound speeds and the Debye temperature. The hydrostatic bulk modulus is a single crystal's, in the limit of zero pressure. The minimum conductivity is Cahill's estimate of what vibrations alone would carry in the same solid fully disordered, at high temperature, and isn't the crystal's.", "An elastically stable crystal can still have unstable vibrations.", "The values leave out spin–orbit coupling.", "The remaining notes are on the crystal's structure and ground state.", "In a wide-gap oxide of Ti, V, Nb, Ta, Mo or W, the gap in r²SCAN is typically 0 to 15% below the measured edge of absorption, by our tests."], "structure": {"cell": {"a": 7.226, "b": 7.263, "c": 10.255}, "sites": [["Y", "4a", 0, 0, 0], ["Y", "4c", 0.25, 0.25, 0.25], ["Ti", "4b", 0, 0, 0.5], ["Sn", "4d", 0.25, 0.25, 0.75], ["O", "4e", 0, 0.25, 0.1265], ["O", "4e", 0, 0.25, 0.4303], ["O", "4e", 0, 0.25, 0.8435], ["O", "16j", 0.2039, 0.0354, 0.6246]], "relaxed_in": "r²SCAN", "starting_structure": "a calculated one from the Materials Project"}, "values": {"bulk_modulus_GPa": 194, "shear_modulus_GPa": 106, "young_modulus_GPa": 269, "poisson_ratio": 0.27, "elastically_stable": true, "elastic_constants_GPa": {"C11": 315, "C12": 132, "C13": 107, "C22": 356, "C23": 127, "C33": 344, "C44": 113, "C55": 89.4, "C66": 114}, "density_g_per_cm3": 5.63, "hydrostatic_bulk_modulus_GPa": 193, "bulk_modulus_bounds_GPa": [193, 194], "shear_modulus_bounds_GPa": [105, 106], "universal_anisotropy_index": 0.06, "bulk_over_shear_modulus": 1.83, "young_moduli_along_x_y_z_GPa": [253, 278, 285], "linear_compressibilities_along_x_y_z_per_TPa": [1.97, 1.45, 1.76], "longitudinal_sound_speed_km_per_s": 7.71, "transverse_sound_speed_km_per_s": 4.34, "mean_sound_speed_km_per_s": 4.83, "debye_temperature_K": 624, "minimum_lattice_thermal_conductivity_W_per_m_K": 1.7}, "ground_state": {"method": "r²SCAN", "program": "dft", "energy_above_hull_meV_per_atom": 10, "magnetic_order": "none"}, "run_times": {"this_property": ["r²SCAN relaxation in a fixed cell for the elastic constants, 6 runs (22 atoms, 72 k-points, 3 steps): 21 to 53 s each on 4 vCPUs, summing to 3.5 min."]}}